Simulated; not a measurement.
{"formula": "La2CoSn2", "space_group": "C2/m", "property": "Mössbauer parameters", "of": {"nucleus": "119Sn"}, "method": {"name": "r²SCAN", "program": "dft", "known_error": "In our tests its isomer shifts missed 27 measured ones by 0.12 mm/s on average, and its splittings were typically a quarter off, and too large for tin(II)."}, "notes": ["The parameters are for atoms at rest. Velocities are for the γ ray of 23.87 keV. The splitting has the sign of eQVzz, for the excited level's tabulated quadrupole moment Q of −132 mb (Stone, IAEA, INDC(NDS)-0833, 2021). A site's number counts its element's sites in the structure's order.", "The hyperfine field rests on the calculated magnetic order, leaves out its orbital and dipolar parts, and isn't given as a value. At Sb in Pd₂MnSb it was 15% too large (Phys. Rev. C 13, OSTI 7362589).", "The isomer shift is against CaSnO₃ or SnO₂, from the density at the nucleus by a straight line that is fitted to the measured shifts of 27 sites. How well it ranks similar crystals hasn't been tested.", "Spin–orbit coupling is left out, which can move the gradients at and beside Sn. In our tests it moved some heavy elements' by next to nothing, and Bi's in Bi₂Se₃ by over half.", "The gradients are those of the magnetic state, whose order, uneven filling of the orbitals or slight distortion can give a site a gradient or an asymmetry that the structure's symmetry forbids.", "The remaining notes are on the crystal's structure and ground state.", "r²SCAN puts the magnetic metals Cr, Fe and Co too low in energy beside many of their compounds, so one that has been made can seem unstable, most of all where that element is among its competing phases.", "r²SCAN can give a metal moments that are too large, or that the real one lacks, and can choose the wrong order."], "caution": "The crystal's structure or ground state is in some doubt; see the notes after the results.", "values": {"sites": {"Sn1": {"isomer_shift_mm_per_s": 1.88, "quadrupole_splitting_mm_per_s": -1.66, "Vzz_1e21_V_per_m2": 19.7, "asymmetry": 0.34, "Vzz_axis": "at 73° to its shortest bond (to Co)", "contact_hyperfine_field_T": null}, "Sn2": {"isomer_shift_mm_per_s": 1.87, "quadrupole_splitting_mm_per_s": -1.46, "Vzz_1e21_V_per_m2": 17.6, "asymmetry": 0.04, "Vzz_axis": "towards a neighbouring Sn", "contact_hyperfine_field_T": null}}, "mean_isomer_shift_mm_per_s": 1.88}, "structure": {"cell": {"a": 11.62, "b": 4.672, "c": 11.804, "beta": 120.94}, "sites": [["La", "4i", 0.0843, 0, 0.3898], ["La", "4i", 0.3198, 0, 0.8418], ["Co", "4i", 0.4129, 0, 0.1759], ["Sn", "4i", 0.0849, 0, 0.9336], ["Sn", "4i", 0.3697, 0, 0.3761]], "relaxed_in": "r²SCAN", "starting_structure": "a guess, made by putting other elements into a known structure and scaling its cell"}, "ground_state": {"method": "r²SCAN", "program": "dft", "energy_above_hull_meV_per_atom": 123, "magnetic_order": "antiferromagnetic"}, "notes_on_the_results": {"notes": ["At Sn1 the calculation gives a contact hyperfine field of size 5.7 T.", "At Sn2 the calculation gives a contact hyperfine field of size 2.2 T.", "By Löwdin's projections, Sn1's valence shell holds 1.41 s and 3.08 p electrons, of which the p orbital along the axis of Vzz holds 0.87 electrons, and the two across it 1.10 each on average; Sn2's valence shell holds 1.38 s and 3.11 p electrons, of which the p orbital along the axis of Vzz holds 0.87 electrons, and the two across it 1.12 each on average. These counts move charge from anions to cations, so they compare only between sites with like neighbours, and to about 0.03 electron. In our tests such counts followed large changes of a gradient, but not always those of about 10%. In a few test crystals an s electron was worth about +3.6 mm/s of shift, and a p electron −0.4.", "The remaining notes are on the crystal's structure and ground state.", "The crystal's relaxation moved far from the starting structure."]}, "run_times": {"this_property": ["r²SCAN single point with electric field gradients, 2 runs (20 atoms, spin-polarised): 83 s (192 k-points) and 3.4 min (405 k-points) on 16 vCPUs (AMD EPYC).", "r²SCAN single point (20 atoms, 242 k-points, spin-polarised): 2.6 min on 16 vCPUs (AMD EPYC).", "Together these used 2.0 vCPU-hours."]}}